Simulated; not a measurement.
{"formula": "ZrO2", "space_group": "Pca2_1", "property": "a dopant's or impurity's charge states, levels and formation energy", "of": {"defect": "interstitial W"}, "series": ["Guests between the atoms in ZrO2 (Pca2_1)", "W between the atoms in different crystals"], "results": {"r²SCAN": {"method": {"name": "r²SCAN supercell at one k-point, searched from several starting structures in PBEsol, corrected for its size, and set against HSE06's band edges", "program": "VASP 6.6.1 for the supercells and the alignment of the band edges, and our DFT code for the host's permittivities, gap in HSE06 and competing phases, with our own scripts for the search, the relaxations and the size correction", "known_error": "As it's run here, against 10 measured levels of interstitials (all in Si or Ge), this method was 0.08 eV off on average, or 7% of the gap (18% at worst), where guessing mid-gap is 27% off. Any that it didn't find in the gap (2) count as at its edge. That passed our mark. As it's run here, against 33 measured levels of 4d and 5d metals on a site (21 in Si or Ge), this method was 0.18 eV off on average, or 14% of the gap (35% at worst), and mostly too high, where guessing mid-gap is 26% off. Any that it didn't find in the gap (5) count as at its edge. That passed our mark. The tests of the method as it's run here weren't blind: the calculation, and our rules for which values count, were refined after results on those cases had been seen, though nothing was fitted to them. Formation energies were checked only for 8 interstitial 3d metals in Si, and were 0.43 eV (16%) from measured ones on average, and mostly too low.", "formation_energies": "They are VASP's, and aren't shifted to our DFT code's, since no repeat in that code gave one. Only one of the host's elements is set by our DFT code's formation energy of the host. VASP's PAW files here are lighter, and on 247 binary compounds such files' formation energies differed from our DFT code's by 2% on average, but by up to 0.6 eV an ion in oxides."}, "values": {"stable_charges": null, "transition_levels": null, "formation_energy_with_fermi_level_at_valence_band_top_eV": null, "formation_energy_with_fermi_level_in_mid_gap_eV": null}}, "HSE06": {"method": {"name": "HSE06 supercell at one k-point, with the atoms relaxed from where r²SCAN left them after a search in PBEsol, and also from where the other hybrid did, and corrected for its size", "program": "Our DFT code, after the semilocal runs in VASP 6.6.1, with our own scripts for the search, the relaxations and the size correction", "known_error": "As it's run here, against 9 measured levels of interstitials (all in Si or Ge), this method was 0.13 eV off on average, or 12% of the gap (28% at worst), where guessing mid-gap is 26% off. Any that it didn't find in the gap (2) count as at its edge. That missed our pass mark, since it lacked over a fifth of the levels. It gave no value for 1 more. As it's run here, against 33 measured levels of 4d and 5d metals on a site (21 in Si or Ge), this method was 0.12 eV off on average, or 10% of the gap (32% at worst), and mostly too high, where guessing mid-gap is 26% off. Any that it didn't find in the gap (6) count as at its edge. That passed our mark. The tests of the method as it's run here weren't blind: the calculation, and our rules for which values count, were refined after results on those cases had been seen, though nothing was fitted to them."}, "values": {"stable_charges": null, "transition_levels": null}}, "DD-RSH-CAM": {"method": {"name": "DD-RSH-CAM supercell at one k-point, with the atoms relaxed from where r²SCAN left them after a search in PBEsol, and also from where the other hybrid did, and corrected for its size", "program": "Our DFT code, after the semilocal runs in VASP 6.6.1, with our own scripts for the search, the relaxations and the size correction", "known_error": "As it's run here, against 9 measured levels of interstitials (all in Si or Ge), this method was 0.23 eV off on average, or 20% of the gap (54% at worst), and mostly too high, where guessing mid-gap is 26% off. Any that it didn't find in the gap (2) count as at its edge. That missed our pass mark, since it lacked over a fifth of the levels. It gave no value for 1 more. As it's run here, against 31 measured levels of 4d and 5d metals on a site (21 in Si or Ge), this method was 0.17 eV off on average, or 13% of the gap (32% at worst), and mostly too high, where guessing mid-gap is 25% off. Any that it didn't find in the gap (6) count as at its edge. That passed our mark. It gave no value for 2 more. The tests of the method as it's run here weren't blind: the calculation, and our rules for which values count, were refined after results on those cases had been seen, though nothing was fitted to them."}, "values": {"stable_charges": null, "transition_levels": null}}}, "explaining_quantities": {"about": "These are for the first supercell, and the charges that came out stable, except those whose energy is only an estimate. Each functional relaxes from the last one's structure, and stops once it's predicted to gain under 8 meV more (16 in r²SCAN, after its first step), so distances may be a few hundredths of an Å off its own minimum, or still the last one's. One k-point can split bonds that should be equal, by as much as 6% for a soft centre in a narrow gap, and so a splitting of that size doesn't show a real distortion. A guest's move off its site may be false too. Orbitals are Kohn–Sham ones at the supercell's one k-point, which misses the band edges, and count from that functional's own valence-band top with no correction for the cell's charge, so they aren't transition levels. The nearest atoms needn't all be bonded.", "host_band_edges_on_r²SCAN's_structure_with_the_mean_potentials_aligned": {"r²SCAN": {"valence_band_top_eV": 0.0, "conduction_band_bottom_eV": 4.39}, "HSE06": {"valence_band_top_eV": -0.73, "conduction_band_bottom_eV": 4.77}}, "r²SCAN": {"moments_and_shares": "within VASP's atomic spheres", "by_charge": {"+6": {"is_settled": false, "nearest_atoms_Å": {"O": [1.86, 1.91, 1.92, 2.0, 2.01, 2.05, 2.07]}, "largest_move_of_a_host_atom_Å": 0.95, "the_cell's_moment_μB": 0, "highest_filled_orbital": {"eV": -0.12, "percent_on_the_guest": 0}, "lowest_empty_orbital": {"eV": 2.41, "percent_on_the_guest": 61}}, "+5": {"is_settled": false, "nearest_atoms_Å": {"O": [1.86, 1.93, 1.94, 1.96, 1.98, 2.0]}, "largest_move_of_a_host_atom_Å": 0.88, "the_cell's_moment_μB": 1, "moment_on_the_guest_μB": 0.61, "highest_filled_orbital": {"eV": 1.78, "percent_on_the_guest": 55}, "lowest_empty_orbital": {"eV": 2.81, "percent_on_the_guest": 64}}, "+4": {"is_settled": false, "nearest_atoms_Å": {"O": [1.93, 1.97, 1.98, 1.99, 2.04, 2.06]}, "largest_move_of_a_host_atom_Å": 0.74, "the_cell's_moment_μB": 2, "moment_on_the_guest_μB": 1.29, "highest_filled_orbital": {"eV": 2.0, "percent_on_the_guest": 64}, "lowest_empty_orbital": {"percent_on_the_guest": 63}}, "+2": {"is_settled": false, "nearest_atoms_Å": {"O": [2.05, 2.07, 2.12, 2.14, 2.18, 2.26, 2.33]}, "largest_move_of_a_host_atom_Å": 0.56, "the_cell's_moment_μB": 0, "highest_filled_orbital": {"eV": 1.68, "percent_on_the_guest": 55}, "lowest_empty_orbital": {"eV": 4.01, "percent_on_the_guest": 40}}, "+1": {"is_settled": false, "nearest_atoms_Å": {"O": [2.08, 2.08, 2.1, 2.11, 2.15, 2.24]}, "largest_move_of_a_host_atom_Å": 0.44, "the_cell's_moment_μB": 1, "moment_on_the_guest_μB": 0.67, "highest_filled_orbital": {"eV": 2.73, "percent_on_the_guest": 62}, "lowest_empty_orbital": {"eV": 3.74, "percent_on_the_guest": 45}}, "0": {"is_settled": false, "nearest_atoms_Å": {"O": [2.08, 2.12, 2.13, 2.14, 2.15, 2.27], "Zr": [2.56]}, "largest_move_of_a_host_atom_Å": 0.49, "the_cell's_moment_μB": 0, "highest_filled_orbital": {"eV": 3.04, "percent_on_the_guest": 55}, "lowest_empty_orbital": {"eV": 4.39, "percent_on_the_guest": 2}}}}, "HSE06": {"moments_and_shares": "Hirshfeld's and Voronoi's, in our DFT code", "by_charge": {"+6": {"is_settled": false, "nearest_atoms_Å": {"O": [1.85, 1.91, 1.92, 1.99, 2.0, 2.04, 2.06]}, "largest_move_of_a_host_atom_Å": 0.96, "the_cell's_moment_μB": 0, "highest_filled_orbital": {"eV": -0.12, "percent_on_the_guest": 0}, "lowest_empty_orbital": {"eV": 3.59, "percent_on_the_guest": 44}}, "+5": {"is_settled": false, "nearest_atoms_Å": {"O": [1.86, 1.92, 1.94, 1.95, 1.97, 2.0]}, "largest_move_of_a_host_atom_Å": 0.86, "the_cell's_moment_μB": 1, "moment_on_the_guest_μB": 0.56, "highest_filled_orbital": {"eV": 1.99, "percent_on_the_guest": 43}, "lowest_empty_orbital": {"eV": 4.03, "percent_on_the_guest": 47}}, "+4": {"is_settled": false, "nearest_atoms_Å": {"O": [1.93, 1.97, 1.97, 1.98, 2.02, 2.04]}, "largest_move_of_a_host_atom_Å": 0.75, "the_cell's_moment_μB": 2, "moment_on_the_guest_μB": 1.17, "highest_filled_orbital": {"eV": 2.26, "percent_on_the_guest": 50}, "lowest_empty_orbital": {"eV": 4.24, "percent_on_the_guest": 45}}, "+3": {"is_settled": false, "nearest_atoms_Å": {"O": [2.01, 2.02, 2.03, 2.03, 2.06, 2.08]}, "largest_move_of_a_host_atom_Å": 0.7, "the_cell's_moment_μB": 3, "moment_on_the_guest_μB": 1.74, "highest_filled_orbital": {"eV": 2.56, "percent_on_the_guest": 48}, "lowest_empty_orbital": {"eV": 4.48, "percent_on_the_guest": 33}}, "+2": {"is_settled": false, "nearest_atoms_Å": {"O": [2.03, 2.05, 2.1, 2.13, 2.16, 2.24, 2.33]}, "largest_move_of_a_host_atom_Å": 0.52, "the_cell's_moment_μB": 0, "highest_filled_orbital": {"eV": 2.16, "percent_on_the_guest": 42}, "lowest_empty_orbital": {"eV": 5.21, "percent_on_the_guest": 22}}, "+1": {"is_settled": false, "nearest_atoms_Å": {"O": [2.08, 2.08, 2.09, 2.09, 2.13, 2.22]}, "largest_move_of_a_host_atom_Å": 0.4, "the_cell's_moment_μB": 1, "moment_on_the_guest_μB": 0.6, "highest_filled_orbital": {"eV": 3.07, "percent_on_the_guest": 49}, "lowest_empty_orbital": {"eV": 4.89, "percent_on_the_guest": 29}}, "0": {"is_settled": false, "nearest_atoms_Å": {"O": [2.08, 2.12, 2.12, 2.14, 2.14, 2.24], "Zr": [2.57]}, "largest_move_of_a_host_atom_Å": 0.45, "the_cell's_moment_μB": 0, "highest_filled_orbital": {"eV": 3.55, "percent_on_the_guest": 42}, "lowest_empty_orbital": {"eV": 5.54, "percent_on_the_guest": 1}}}}, "DD-RSH-CAM": {"moments_and_shares": "Hirshfeld's and Voronoi's, in our DFT code", "by_charge": {"+6": {"is_settled": false, "nearest_atoms_Å": {"O": [1.85, 1.9, 1.91, 1.98, 1.98, 2.03, 2.04]}, "largest_move_of_a_host_atom_Å": 1.01, "the_cell's_moment_μB": 0, "highest_filled_orbital": {"eV": -0.11, "percent_on_the_guest": 0}, "lowest_empty_orbital": {"eV": 4.57, "percent_on_the_guest": 43}}, "+5": {"is_settled": false, "nearest_atoms_Å": {"O": [1.85, 1.91, 1.93, 1.94, 1.96, 1.98]}, "largest_move_of_a_host_atom_Å": 0.85, "the_cell's_moment_μB": 1, "moment_on_the_guest_μB": 0.59, "highest_filled_orbital": {"eV": 2.14, "percent_on_the_guest": 44}, "lowest_empty_orbital": {"eV": 5.02, "percent_on_the_guest": 47}}, "+4": {"is_settled": false, "nearest_atoms_Å": {"O": [1.93, 1.96, 1.97, 1.98, 2.02, 2.03]}, "largest_move_of_a_host_atom_Å": 0.75, "the_cell's_moment_μB": 2, "highest_filled_orbital": {"eV": 2.39, "percent_on_the_guest": 51}, "lowest_empty_orbital": {"eV": 5.18, "percent_on_the_guest": 44}}, "+3": {"is_settled": false, "nearest_atoms_Å": {"O": [2.02, 2.03, 2.03, 2.03, 2.05, 2.07]}, "largest_move_of_a_host_atom_Å": 0.68, "the_cell's_moment_μB": 3, "moment_on_the_guest_μB": 1.82, "highest_filled_orbital": {"eV": 2.65, "percent_on_the_guest": 49}, "lowest_empty_orbital": {"eV": 5.48, "percent_on_the_guest": 32}}, "+2": {"is_settled": false, "nearest_atoms_Å": {"O": [2.04, 2.05, 2.09, 2.15, 2.15, 2.24, 2.33]}, "largest_move_of_a_host_atom_Å": 0.49, "the_cell's_moment_μB": 0, "highest_filled_orbital": {"eV": 2.39, "percent_on_the_guest": 44}, "lowest_empty_orbital": {"eV": 6.15, "percent_on_the_guest": 22}}, "+1": {"is_settled": false, "nearest_atoms_Å": {"O": [2.06, 2.07, 2.09, 2.11, 2.13, 2.19]}, "largest_move_of_a_host_atom_Å": 0.36, "the_cell's_moment_μB": 1, "moment_on_the_guest_μB": 0.64, "highest_filled_orbital": {"eV": 3.27, "percent_on_the_guest": 50}, "lowest_empty_orbital": {"eV": 5.88, "percent_on_the_guest": 29}}, "0": {"is_settled": false, "nearest_atoms_Å": {"O": [2.09, 2.11, 2.13, 2.14, 2.16, 2.22], "Zr": [2.55]}, "largest_move_of_a_host_atom_Å": 0.4, "the_cell's_moment_μB": 0, "highest_filled_orbital": {"eV": 3.87, "percent_on_the_guest": 44}, "lowest_empty_orbital": {"eV": 6.54, "percent_on_the_guest": 0}}}}}, "structure": {"host": {"relaxed_in": "r²SCAN", "relaxed_by": "our DFT code", "cell": {"a": 5.286, "b": 5.072, "c": 5.097}, "sites": [["Zr", "4a", 0.0306, 0.2335, 0], ["O", "4a", 0.1342, 0.4323, 0.3583], ["O", "4a", 0.2294, 0.9637, 0.7512]], "starting_structure": "a calculated one from the Materials Project"}, "defect_in_r²SCAN": {"supercell_vectors_Å": [[10.572, 0.0, 0.0], [5.286, -10.144, 0.0], [5.286, 0.0, -10.195]], "the_16_nearest_atoms_from_the_guest_by_charge_Å": {"+6, not settled": [["O", -1.16, -0.6, -1.32], ["O", -1.12, -1.06, 1.13], ["O", 1.37, 1.1, -0.78], ["O", 1.36, -0.9, 1.16], ["O", -0.06, 1.36, 1.48], ["O", -1.22, 1.57, -0.53], ["O", 1.09, -1.33, -1.15], ["Zr", -2.85, -0.05, 0.06], ["Zr", 0.85, -0.02, -2.79], ["Zr", 0.62, -2.84, 0.31], ["Zr", 0.48, 2.93, 0.0], ["Zr", 0.75, 0.2, 3.0], ["Zr", 3.3, 0.26, 0.35], ["O", 2.44, 1.12, 2.0], ["O", -1.25, -3.32, -0.65], ["O", -2.98, 1.08, 1.81]], "+5, not settled": [["O", 0.07, -1.2, -1.42], ["O", -0.13, 1.35, 1.37], ["O", 1.13, -1.22, 1.0], ["O", 1.12, 1.36, -0.84], ["O", -1.42, -1.02, 0.93], ["O", -1.48, 0.96, -0.95], ["Zr", 2.72, -0.07, 0.05], ["Zr", -0.83, 2.84, -0.19], ["Zr", -0.84, -2.85, -0.02], ["Zr", -1.09, 0.13, 2.83], ["Zr", -1.22, -0.16, -2.88], ["O", -2.44, -1.4, -1.47], ["O", -2.73, 0.98, 1.68], ["O", 2.66, 1.04, 1.77], ["Zr", -3.38, -0.09, -0.12], ["O", 2.98, -1.49, -1.41]], "+4, not settled": [["O", 1.12, -1.25, 0.96], ["O", 0.16, -1.24, -1.52], ["O", -0.09, 1.42, 1.37], ["O", -1.44, 0.93, -1.0], ["O", 1.12, 1.44, -0.9], ["O", -1.46, -1.12, 0.92], ["Zr", 2.65, -0.09, -0.08], ["Zr", -1.05, 0.07, 2.72], ["Zr", -0.77, -2.81, -0.16], ["Zr", -0.72, 2.83, -0.29], ["Zr", -1.11, -0.21, -2.93], ["O", -2.35, -1.48, -1.51], ["O", -2.7, 0.93, 1.63], ["O", 2.69, 0.99, 1.68], ["Zr", -3.32, -0.13, -0.2], ["O", 3.07, -1.55, -1.48]], "+2, not settled": [["O", -1.14, 1.22, -1.18], ["O", 1.09, -1.15, -1.32], ["O", 0.59, 1.43, 1.45], ["O", 1.35, -1.17, 1.19], ["O", -1.2, -1.38, 1.18], ["O", 1.5, 1.39, -0.96], ["O", -1.44, -1.29, -1.3], ["Zr", 0.05, -2.69, -0.06], ["Zr", -0.27, -0.12, 2.68], ["O", -1.96, 0.96, 1.57], ["Zr", -2.77, -0.05, -0.1], ["Zr", -0.04, 2.78, -0.2], ["Zr", 2.79, -0.18, -0.13], ["Zr", -0.34, -0.08, -2.8], ["O", 3.27, 0.91, 1.61], ["O", 0.62, 1.53, -3.56]], "+1, not settled": [["O", -1.32, 1.01, -1.25], ["O", 1.18, -1.34, 1.07], ["O", 0.71, -1.3, -1.48], ["O", 0.23, 1.42, 1.54], ["O", 1.37, 1.36, -0.94], ["O", -1.4, -1.44, 1.0], ["Zr", 2.6, -0.29, -0.18], ["Zr", -0.63, -0.23, 2.58], ["Zr", -0.34, 2.64, -0.25], ["Zr", -0.27, -2.79, -0.19], ["O", -1.9, -1.57, -1.5], ["Zr", -0.67, -0.27, -2.87], ["Zr", -2.95, -0.23, -0.2], ["O", -2.39, 0.78, 1.62], ["O", 2.97, 0.78, 1.59], ["O", 0.29, 1.39, -3.57]], "0, not settled": [["O", 1.14, -1.37, 1.07], ["O", 0.67, -1.35, -1.5], ["O", 1.35, 1.36, -0.94], ["O", 0.21, 1.43, 1.57], ["O", -1.38, 1.04, -1.28], ["O", -1.44, -1.44, 1.01], ["Zr", 2.54, -0.29, -0.16], ["Zr", -0.42, 2.59, -0.21], ["Zr", -0.72, -0.21, 2.55], ["Zr", -0.34, -2.78, -0.19], ["Zr", -0.73, -0.28, -2.78], ["Zr", -2.95, -0.24, -0.18], ["O", -2.0, -1.65, -1.49], ["O", -2.49, 0.76, 1.7], ["O", 2.91, 0.78, 1.62], ["O", 0.24, 1.37, -3.56]]}}}, "notes": {"on all the methods": ["Charges from +6 to 0 were calculated, in a supercell of 96 atoms whose images lie 10.6 Å apart. There, at one mean-value k-point, away from Γ, VASP relaxed 41 defect structures with PBEsol, and then, with r²SCAN, the best at each charge that the defect held. A relaxation stops, often at its first step in the second functional, once it is predicted to gain under 4 meV more in the first or 8 meV in the second (16 after its first step), and that gain is counted. One that runs out of steps may have up to 50 meV left. The size correction (after Kumagai and Oba) uses a static permittivity of 22 to 28 by axis.", "Only its likeliest places were calculated, so a lower one may have been missed.", "A guest that takes a host atom's site, and leaves that atom between the others, can count as this defect too, but the search often misses such forms. The values aren't compared with those of the two as separate defects, which may cost less.", "Only the nearest neighbours are listed, so longer bonds may be left out.", "Every value leaves out spin–orbit coupling, which in r²SCAN hardly changes the host's gap. It is strong in the 5d shell of W, so any level or spin that involves that shell is less sure.", "The host was relaxed with its symmetry kept. On a coarser k-mesh that both codes took, VASP's gap with the supercell's PAW files differs from our DFT code's in HSE06 by +0.004 eV (+0.1%), and in DD-RSH-CAM by +0.013 eV (+0.2%).", "DD-RSH-CAM's share of exact exchange comes from the electronic permittivity in r²SCAN, and wasn't made self-consistent. Fitted to the screening in the random-phase approximation on r²SCAN's bands, its inverse range is 1.49 Å⁻¹.", "The search can miss a lower structure. In the quickest 59 settled defects of a random sample, twelve further random starting structures at each charge that they held lowered the least energy at some Fermi level by over 0.1 eV in 8, in r²SCAN's first supercell, and by up to 1.3 eV (26% of that gap). This record's search had no such random structures.", "To scale any error here, 0.1 eV is 1.8% of this crystal's gap in HSE06. The tests and other runs of ours that the methods' notes cite mostly used earlier builds of the programs."], "on r²SCAN": ["The band edges are HSE06's, by our DFT code, 5.5 eV apart, with the top placed by VASP. Aligned by the mean electrostatic potential, HSE06's valence-band top lies 0.73 eV below r²SCAN's, and its conduction-band bottom 0.38 eV above r²SCAN's, whose gap is 4.39 eV with the supercell's settings. Unless it is said below, a deep level stays put while those edges move, so its depth changes by that edge's shift.", "The defect's levels aren't settled, since at a charge of +6 a rearrangement reached the far half of the cell. Started from the same rearrangement, the perfect supercell gains nothing that matters in PBEsol, so the rearrangement is the defect's own, and reaches too far for this cell.", "The study goes on without counting those runs of the defect, so none of the numbers below is settled. It takes more than one electron at once (negative U), and there the charge +3 lies 0.11 eV higher. (+2/+1) lies 3.70 eV above the valence-band top and 1.80 eV below the conduction-band bottom. (+1/0) lies 4.10 eV above the valence-band top and 1.40 eV below the conduction-band bottom.", "At a charge of +4, with two unpaired electrons and 70% of the atoms' spin on one W, it has 6 O at 1.93 to 2.06 Å, and 2 O atoms have moved 0.6 to 0.7 Å off their sites. At a charge of +5, with one unpaired electron and 63% of the atoms' spin on one W, it has 6 O at 1.86 to 2.00 Å, and 3 O atoms have moved 0.7 to 0.9 Å off their sites. At a charge of +2, it has 7 O at 2.05 to 2.33 Å. At a charge of +6, it has 7 O at 1.86 to 2.07 Å, and one O atom has moved 0.9 Å towards it. At a charge of +1, with one unpaired electron and 72% of the atoms' spin on one W, it has 6 O at 2.08 to 2.24 Å.", "Where the energy is below zero, the defect would form until it had moved the Fermi level.", "At a charge of +5 the defect can capture an electron from the conduction-band bottom, which frees 2.83 eV. Its luminescence isn't settled, since its levels aren't, so these numbers are only for information. The atoms then move, by 4.1 amu^½ Å in mass-weighted distance, and give 0.88 eV to phonons, so the emission peaks at 1.95 eV. Of that relaxation, 0.23 eV is the correction for the cell's size, mostly for the ions' polarisation beyond it. The motion and its forces are only those within the cell. By the forces that set off that motion, the phonons' mean energy is 78 meV, and so the Huang–Rhys factor is 11. That makes the band 0.62 eV wide at half its height in the cold, and 0.65 eV at 300 K. The two states' parabolas cross 1.1 eV up, which is the classical barrier to capture without light. Any error in HSE06's gap passes into these energies.", "At a charge of +6 at least one starting structure didn't settle, or moved atoms too far out for this cell, and is left out. Where W has a partly filled d or f shell, its levels are less sure, since r²SCAN misplaces such a shell. No run was made at a negative charge, since the search stops where PBEsol shows no level of the defect's own for more electrons, so such a state isn't ruled out. At a charge of +6 the correction for the cell's size is 3.1 eV. It takes the charge as a point, and hasn't been tested here at so high a charge, so what rests on that state is less sure than usual.", "These further numbers aren't settled. Another state at a charge of +6 isn't counted, since a rearrangement reached the far half of the cell. If it is counted, then by r²SCAN's own states, at +6, +5, +4, +3, +2, +1 and 0, (+6/+2) lies 2.44 eV below the conduction-band bottom. The formation energy in mid-gap is then 3.83 eV, under the conditions of growth that favour the defect most.", "The chemical potentials rest on energies at 0 K in r²SCAN, by our DFT code, of the elements, the host and any competing phases, each relaxed within its symmetry and searched for lower magnetic states in small cells. Those phases were picked from lists of known and predicted crystals by earlier calculations and learned potentials' estimates, so one may have been missed. Unmeasured cells that seem to be only the host with a little of the guest weren't counted."], "on HSE06": ["The defect's levels aren't settled, since at a charge of +6 a rearrangement reached the far half of the cell. Started from the same rearrangement, the perfect supercell gains nothing that matters in PBEsol, so the rearrangement is the defect's own, and reaches too far for this cell. The study goes on without counting those runs of the defect, so none of the numbers below is settled.", "Our DFT code then relaxed the perfect cell and ten of the defect's structures in HSE06, on the same lattice. The perfect cell's atoms moved by up to 0.02 Å, which gained 0.05 eV, and the defect's structures were given the same moves beforehand. The valence-band top and the gap of 5.53 eV are HSE06's by our DFT code for the crystal's own cell, whose atoms were relaxed likewise, but on a k-mesh and with its symmetry kept. That widened the gap by 0.03 eV.", "At each structure's end our DFT code searched for a lower electronic state, with the net spin free. The atoms were held in that search, so it can miss a state that is lower only once they have moved. For the states that count it found none more than 0.03 eV lower.", "At a charge of +3 the defect was also relaxed from the structure and spin that it has in DD-RSH-CAM, which gave the state that counts, whose gain on relaxing is from there.", "At a charge of +4, with two unpaired electrons and 58% of the atoms' spin on one W, it has 6 O at 1.93 to 2.04 Å, and one Zr atom has moved 0.8 Å away from it. At a charge of +5, with one unpaired electron and 56% of the atoms' spin on one W, it has 6 O at 1.86 to 2.00 Å, and 3 O atoms have moved 0.7 to 0.9 Å off their sites. At a charge of +3, with three unpaired electrons and 58% of the atoms' spin on one W, it has 6 O at 2.01 to 2.08 Å. At a charge of +6, it has 7 O at 1.85 to 2.06 Å, and one O atom has moved 1.0 Å towards it. At a charge of +2, it has 7 O at 2.03 to 2.33 Å.", "The defect's own relaxation in HSE06 gained 0.06 eV at +6, 0.06 eV at +5, 0.05 eV at +4, 0.08 eV at +3, 0.03 eV at +2, 0.04 eV at +1 and 0.05 eV at 0.", "At a charge of +5 the defect can capture an electron from the conduction-band bottom, which frees 2.78 eV. Its luminescence isn't settled, since its levels aren't, so these numbers are only for information. The atoms then move, by 3.7 amu^½ Å in mass-weighted distance, and give 0.86 eV to phonons, so the emission peaks at 1.92 eV. Of that relaxation, 0.22 eV is the correction for the cell's size, mostly for the ions' polarisation beyond it. The motion and its forces are only those within the cell. By the forces that set off that motion, the phonons' mean energy is 78 meV, and so the Huang–Rhys factor is 11. That makes the band 0.61 eV wide at half its height in the cold, and 0.64 eV at 300 K. The two states' parabolas cross 1.1 eV up, which is the classical barrier to capture without light. Any error in HSE06's gap passes into these energies.", "At a charge of +6 at least one starting structure didn't settle, or moved atoms too far out for this cell, and is left out. Where W has a partly filled d or f shell, its levels are less sure, since its starting structures and spins come from semilocal functionals, and a hybrid too can misplace such a shell. No run was made at a negative charge, since the search stops where PBEsol shows no level of the defect's own for more electrons, so such a state isn't ruled out. At a charge of +6 the correction for the cell's size is 2.1 eV. It takes the charge as a point, and hasn't been tested here at so high a charge, so what rests on that state is less sure than usual.", "These further numbers aren't settled. Another state at a charge of +6 isn't counted, since a rearrangement reached the far half of the cell before the hybrid's own relaxation. If it is counted, then by HSE06's own states, at +6, +5, +4, +3, +2, +1 and 0, (+6/+3) lies 2.36 eV below the conduction-band bottom."], "on DD-RSH-CAM": ["The defect's levels aren't settled, since at a charge of +6 a rearrangement reached the far half of the cell. Started from the same rearrangement, the perfect supercell gains nothing that matters in PBEsol, so the rearrangement is the defect's own, and reaches too far for this cell. The study goes on without counting those runs of the defect, so none of the numbers below is settled.", "Our DFT code then relaxed the perfect cell and ten of the defect's structures in DD-RSH-CAM, on the same lattice. The perfect cell's atoms moved by up to 0.06 Å, which gained 0.20 eV, and the defect's structures were given the same moves beforehand. The valence-band top and the gap of 6.48 eV are DD-RSH-CAM's by our DFT code for the crystal's own cell, whose atoms were relaxed likewise, but on a k-mesh and with its symmetry kept. That widened the gap by 0.08 eV. DD-RSH-CAM's share of exact exchange falls from 100% at short range to 20% at long range, which is the inverse of the crystal's electronic permittivity, and is half way between at 0.3 Å. Where a band edge is made of d levels whose shell isn't full, DD-RSH-CAM's gap can be far too wide: by 1 to 3 eV in the monoxides from MnO to NiO (Liu et al., 2020, J. Phys.: Condens. Matter 32, 015502). In our tests it is 0.7 eV too wide in TiO₂, whose shell is empty, and in LiCoO₂, whose cobalt has no moment, it is 6.5 eV where HSE06 gives 4.2.", "At each structure's end our DFT code searched for a lower electronic state, with the net spin free. The atoms were held in that search, so it can miss a state that is lower only once they have moved. For the states that count it found none more than 0.03 eV lower.", "At a charge of +3 the defect was also relaxed from the structure and spin that it has in HSE06, which gave no clearly lower state that it holds tightly.", "That puts (+6/+5) 4.28 eV, (+5/+4) 2.83 eV, (+4/+2) 2.62 eV, (+2/+1) 1.80 eV and (+1/0) 1.40 eV below HSE06's conduction-band bottom.", "At a charge of +4, with two unpaired electrons and 61% of the atoms' spin on one W, it has 6 O at 1.93 to 2.03 Å, and one Zr atom has moved 0.8 Å away from it. At a charge of +5, with one unpaired electron and 57% of the atoms' spin on one W, it has 6 O at 1.85 to 1.98 Å, and one Zr atom has moved 0.9 Å away from it. At a charge of +3, with three unpaired electrons and 61% of the atoms' spin on one W, it has 6 O at 2.02 to 2.07 Å. At a charge of +6, it has 7 O at 1.85 to 2.04 Å, and one O atom has moved 1.0 Å towards it. At a charge of +2, it has 7 O at 2.04 to 2.33 Å.", "The defect's own relaxation in DD-RSH-CAM gained 0.27 eV at +6, 0.30 eV at +5, 0.23 eV at +4, 0.24 eV at +3, 0.10 eV at +2, 0.16 eV at +1 and 0.20 eV at 0.", "At a charge of +4 the defect can capture a hole from the valence-band top, which frees 3.30 eV. Its luminescence isn't settled, since its levels aren't, so these numbers are only for information. The atoms then move, by 3.6 amu^½ Å in mass-weighted distance, and give 1.31 eV to phonons, so the emission peaks at 2.00 eV. Of that relaxation, 0.44 eV is the correction for the cell's size, mostly for the ions' polarisation beyond it. The motion and its forces are only those within the cell. By the forces that set off that motion, the phonons' mean energy is 74 meV, and so the Huang–Rhys factor is 18. That makes the band 0.73 eV wide at half its height in the cold, and 0.78 eV at 300 K. The two states' parabolas cross 0.76 eV up, which is the classical barrier to capture without light. Any error in DD-RSH-CAM's gap passes into these energies.", "At a charge of +6 at least one starting structure didn't settle, or moved atoms too far out for this cell, and is left out. Where W has a partly filled d or f shell, its levels are less sure, since its starting structures and spins come from semilocal functionals, and a hybrid too can misplace such a shell. No run was made at a negative charge, since the search stops where PBEsol shows no level of the defect's own for more electrons, so such a state isn't ruled out. At a charge of +6 the correction for the cell's size is 2.1 eV. It takes the charge as a point, and hasn't been tested here at so high a charge, so what rests on that state is less sure than usual.", "These further numbers aren't settled. Another state at a charge of +6 isn't counted, since a rearrangement reached the far half of the cell before the hybrid's own relaxation. If it is counted, then by DD-RSH-CAM's own states, at +6, +5, +4, +3, +2, +1 and 0, (+6/+3) lies 2.82 eV below the conduction-band bottom."]}, "run_times": ["HSE06 single point, with a search for lower states, in our DFT code, 2 runs (96 to 97 atoms): 512 to 1,893 s each on 8 vCPUs (AMD EPYC).", "HSE06 relaxation, with a search for lower states, in our DFT code, 11 runs (96 to 97 atoms): 405 to 2,763 s each on 8 vCPUs (AMD EPYC, Intel Xeon).", "HSE06 band edges of the host in our DFT code (12 atoms): 16 s on 16 vCPUs (AMD EPYC).", "HSE06 relaxation of the host's own cell in our DFT code (12 atoms): 37 s on 8 vCPUs (AMD EPYC).", "HSE06 band edges of the host in our DFT code (12 atoms): 73 s on 8 vCPUs (Intel Xeon).", "DD-RSH-CAM single point, with a search for lower states, in our DFT code, 2 runs (96 to 97 atoms): 825 to 2,877 s each on 8 vCPUs (AMD EPYC, Intel Xeon).", "DD-RSH-CAM relaxation, with a search for lower states, in our DFT code, 11 runs (96 to 97 atoms): 855 to 15,300 s each on 8 vCPUs (AMD EPYC, Intel Xeon).", "DD-RSH-CAM band edges of the host in our DFT code (12 atoms): 26 s on 16 vCPUs (AMD EPYC).", "DD-RSH-CAM relaxation of the host's own cell in our DFT code (12 atoms): 79 s on 8 vCPUs (AMD EPYC).", "DD-RSH-CAM band edges of the host in our DFT code (12 atoms): 36 s on 8 vCPUs (AMD EPYC)."]}